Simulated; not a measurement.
{"material": "amorphous La₀.₇Al₀.₃O₁.₅ on SiGe", "family": "amorphous insulators on silicon, germanium and other cubic channels", "design": {"channel": "SiGe", "host": "La", "guest": "Al", "share": 0.3, "nitrogen": 0}, "what": "one periodic stack of amorphous La₀.₇Al₀.₃O₁.₅ and SiGe(001), with two interfaces", "formula": "Al14La32Ge44O85Si44", "method": "A stack is periodic, with two abrupt interfaces on SiGe(001), and has no native oxide, interlayer, hydrogen or fixed charge. The insulator has just enough extra anions to take the electrons of the faces' cut bonds. The channel is an unstrained, ordered cell of eight atoms, and not a random alloy. The insulator was melted and quenched between the faces by the learned potential PET-MAD, with every mass set to 25 u, under restraints that keep the channel whole, its back bonds free of anions, the anions apart and the film unpolarised. Then r²SCAN relaxed it for up to about eight steps at one k-point, with the channel's inner planes held, and lined up the two sides by the potentials at their atoms. The insulator's edges are medians over 6 cells of the glass alone, which PET-MAD quenched and r²SCAN relaxed. They are from PBE0 with 1/ε∞ of exact exchange, in one snapshot of PET-MAD's zero-point and 300 K vibrations. The channel's edges are HSE06's at r²SCAN's lattice, with the valence edge raised as spin–orbit coupling raises r²SCAN's. The code is our DFT code, but for the channel's lattice and spin–orbit shift and the glass's ε∞, which are VASP's.", "check_against_measurements": {"summary": "This method failed its check, against internal photoemission from one group on 12 channels and photoemission from seven groups on silicon. Between channels, a change in the insulator's conduction edge over the channel's valence edge was 0.68 eV off (root mean square), where 0.5 was allowed and predicting no change gives 0.70. A change of insulator was 0.69 eV off for electrons, against 0.64, and 0.87 for holes, against 0.92. Without silica, both were about twice as far off as predicting no change. Against internal photoemission, the conduction edges of insulators other than silica lay 0.5 eV too low on silicon, on average, and 0.5 eV too high on germanium. Barriers for holes were 0.7 eV too high on average, and Al₂O₃'s and HfO₂'s on silicon 0.9 to 2.3 eV too high. Nine of the alloy channels weren't compared, SiGe among them. The channel's gap, which the barrier for electrons subtracts, is unchecked, as are the density, the permittivity and the bonds.", "properties": {}}, "caveats": ["The potential feels no long-range field, and it sets where the ions near the interface end up, and so the interface's dipole. Melting eight pairs again in r²SCAN moved their mean barriers by up to 0.7 eV, and the standard errors leave that out.", "A stack has a gap if r²SCAN gives it over 0.3 eV at its one k-point. The others are averaged in, and the mean is unsound if they are the majority.", "By our own rule, a cell is partly crystallised if its cations' strongest Bragg peak is over half a perfect crystal's. Glassy ones have 0.15 to 0.4 of it, and some lie between.", "The hybrid's gaps of these glasses can miss those of real films by about 2 eV either way. Silica's is 9.9 eV against a measured 8.9 (Afanas'ev and Stesmans, 2000)."], "this_stack": {"electron_barrier_ev": 2.643, "hole_barrier_ev": 1.982, "r2scan_gap_at_one_k_point_ev": 0.431}, "mean_of_all_stacks": {"electron_barrier_ev": 2.36, "hole_barrier_ev": 2.265, "percent_with_a_gap": 100.0}, "partly_crystallised": false, "strongest_bragg_peak_of_the_cations": 0.194, "mean_atom_of_the_channel_faces": {"bonds_to_insulator_anions": 1.938, "bonds_to_insulator_cations": 0.0, "bonds_along_the_face": 0.0, "share_with_under_four_bonds": 0.062}, "largest_force_left_ev_angstrom": 0.562, "quench_ps": 13.8, "structure_from_learned_potential": {"lattice_angstrom": [[11.106, 0.0, 0.0], [0.0, 11.106, 0.0], [0.0, 0.0, 32.788]], "sites_fractional": [["Si", 0.031, 0.0055, 0.4175], ["Ge", 0.2331, 0.239, 0.4158], ["Si", 0.9852, 0.4763, 0.4235], ["Ge", 0.2568, 0.7594, 0.4301], ["Si", 0.4635, 0.9836, 0.4242], ["Ge", 0.7775, 0.2667, 0.4224], ["Si", 0.5259, 0.5149, 0.4244], ["Ge", 0.7297, 0.7339, 0.4247], ["Si", 0.115, 0.3781, 0.3771], ["Ge", 0.3799, 0.1226, 0.3772], ["Si", 0.1332, 0.862, 0.3785], ["Ge", 0.3817, 0.6288, 0.384], ["Si", 0.6282, 0.3768, 0.3812], ["Ge", 0.8836, 0.1192, 0.3802], ["Si", 0.6107, 0.8749, 0.3837], ["Ge", 0.8783, 0.6229, 0.3828], ["Si", 0.0004, 0.2472, 0.337], ["Ge", 0.2466, 0.999, 0.337], ["Si", 0.0009, 0.746, 0.339], ["Ge", 0.2508, 0.5054, 0.34], ["Si", 0.507, 0.2519, 0.3389], ["Ge", 0.7424, 0.998, 0.3408], ["Si", 0.5018, 0.7488, 0.339], ["Ge", 0.7493, 0.5022, 0.3387], ["Si", 0.1223, 0.125, 0.2964], ["Ge", 0.3778, 0.375, 0.2964], ["Si", 0.1223, 0.625, 0.2964], ["Ge", 0.3778, 0.875, 0.2964], ["Si", 0.6223, 0.125, 0.2964], ["Ge", 0.8778, 0.375, 0.2964], ["Si", 0.6223, 0.625, 0.2964], ["Ge", 0.8778, 0.875, 0.2964], ["Si", 0.0027, 0.0, 0.254], ["Ge", 0.2472, 0.25, 0.254], ["Si", 0.0027, 0.5, 0.254], ["Ge", 0.2472, 0.75, 0.254], ["Si", 0.5027, 0.0, 0.254], ["Ge", 0.7472, 0.25, 0.254], ["Si", 0.5027, 0.5, 0.254], ["Ge", 0.7472, 0.75, 0.254], ["Si", 0.1223, 0.375, 0.2117], ["Ge", 0.3778, 0.125, 0.2117], ["Si", 0.1223, 0.875, 0.2117], ["Ge", 0.3778, 0.625, 0.2117], ["Si", 0.6223, 0.375, 0.2117], ["Ge", 0.8778, 0.125, 0.2117], ["Si", 0.6223, 0.875, 0.2117], ["Ge", 0.8778, 0.625, 0.2117], ["Si", 0.0027, 0.25, 0.1694], ["Ge", 0.2472, 0.0, 0.1694], ["Si", 0.0027, 0.75, 0.1694], ["Ge", 0.2472, 0.5, 0.1694], ["Si", 0.5027, 0.25, 0.1694], ["Ge", 0.7472, 0.0, 0.1694], ["Si", 0.5027, 0.75, 0.1694], ["Ge", 0.7472, 0.5, 0.1694], ["Si", 0.1223, 0.125, 0.127], ["Ge", 0.3778, 0.375, 0.127], ["Si", 0.1223, 0.625, 0.127], ["Ge", 0.3778, 0.875, 0.127], ["Si", 0.6223, 0.125, 0.127], ["Ge", 0.8778, 0.375, 0.127], ["Si", 0.6223, 0.625, 0.127], ["Ge", 0.8778, 0.875, 0.127], ["Si", 0.0023, 0.0004, 0.0844], ["Ge", 0.2515, 0.2476, 0.0851], ["Si", 0.9985, 0.5011, 0.086], ["Ge", 0.2542, 0.747, 0.0843], ["Si", 0.5027, 0.9985, 0.0842], ["Ge", 0.7494, 0.2512, 0.0824], ["Si", 0.506, 0.4974, 0.0834], ["Ge", 0.7482, 0.7505, 0.0843], ["Si", 0.1151, 0.37, 0.0468], ["Ge", 0.3886, 0.1314, 0.0415], ["Si", 0.1256, 0.8735, 0.0444], ["Ge", 0.3901, 0.6262, 0.0401], ["Si", 0.6229, 0.3758, 0.0383], ["Ge", 0.8872, 0.1288, 0.0399], ["Si", 0.6179, 0.8686, 0.0416], ["Ge", 0.884, 0.6301, 0.0422], ["Si", 0.0318, 0.2386, 0.9971], ["Ge", 0.2378, 0.0182, 0.0045], ["Si", 0.03, 0.7327, 0.0017], ["Ge", 0.2301, 0.508, 0.0085], ["Si", 0.5235, 0.232, 0.9946], ["Ge", 0.7358, 0.0106, 0.0031], ["Si", 0.529, 0.729, 0.9945], ["Ge", 0.7448, 0.5217, 0.9984], ["O", 0.9024, 0.8639, 0.5449], ["O", 0.6326, 0.6323, 0.9784], ["La", 0.1583, 0.0806, 0.5046], ["La", 0.295, 0.7516, 0.5811], ["O", 0.643, 0.8014, 0.6504], ["O", 0.437, 0.1207, 0.7412], ["O", 0.3847, 0.4052, 0.5439], ["O", 0.4566, 0.7209, 0.7793], ["La", 0.16, 0.315, 0.8173], ["O", 0.3952, 0.8841, 0.6265], ["O", 0.1268, 0.6252, 0.986], ["O", 0.4565, 0.4786, 0.9009], ["Al", 0.9249, 0.589, 0.8366], ["O", 0.6959, 0.8285, 0.8713], ["La", 0.7006, 0.672, 0.601], ["O", 0.1297, 0.1129, 0.4279], ["O", 0.2564, 0.2805, 0.4665], ["O", 0.227, 0.5725, 0.8976], ["La", 0.9707, 0.2225, 0.7295], ["O", 0.2379, 0.872, 0.7681], ["O", 0.5232, 0.5867, 0.7101], ["O", 0.672, 0.5029, 0.6353], ["O", 0.358, 0.8926, 0.4392], ["O", 0.0957, 0.3679, 0.6982], ["O", 0.9944, 0.4465, 0.8482], ["La", 0.0931, 0.8123, 0.8218], ["O", 0.9395, 0.0879, 0.6691], ["La", 0.528, 0.24, 0.5001], ["O", 0.1211, 0.8953, 0.8879], ["O", 0.4455, 0.8328, 0.7056], ["O", 0.8006, 0.1028, 0.5989], ["Al", 0.5886, 0.1161, 0.76], ["O", 0.9917, 0.7915, 0.9595], ["O", 0.9668, 0.6646, 0.7924], ["O", 0.0561, 0.5361, 0.4611], ["O", 0.1332, 0.1122, 0.8365], ["O", 0.8883, 0.3775, 0.4411], ["O", 0.2459, 0.4255, 0.9634], ["La", 0.7682, 0.3629, 0.8112], ["La", 0.031, 0.4952, 0.9182], ["O", 0.6869, 0.785, 0.7402], ["Al", 0.3029, 0.7269, 0.7663], ["O", 0.2823, 0.9696, 0.9556], ["O", 0.7894, 0.7886, 0.4703], ["Al", 0.4714, 0.3554, 0.783], ["O", 0.8624, 0.413, 0.7441], ["La", 0.4893, 0.257, 0.8768], ["O", 0.0278, 0.7821, 0.706], ["La", 0.803, 0.9972, 0.5004], ["O", 0.6314, 0.1109, 0.8921], ["Al", 0.5403, 0.7309, 0.7327], ["La", 0.188, 0.1035, 0.9062], ["O", 0.6262, 0.6137, 0.4389], ["La", 0.7831, 0.1987, 0.925], ["O", 0.2497, 0.0701, 0.6661], ["Al", 0.8627, 0.1928, 0.6378], ["O", 0.4961, 0.6359, 0.587], ["O", 0.4705, 0.2695, 0.9516], ["La", 0.2311, 0.882, 0.6909], ["La", 0.4774, 0.4366, 0.6113], ["O", 0.5496, 0.1899, 0.6074], ["O", 0.6077, 0.2777, 0.7669], ["La", 0.9013, 0.3447, 0.5432], ["O", 0.5843, 0.0289, 0.669], ["La", 0.4007, 0.6104, 0.8416], ["La", 0.3037, 0.2484, 0.702], ["La", 0.9937, 0.9687, 0.5937], ["O", 0.5132, 0.0709, 0.4583], ["Al", 0.9719, 0.0938, 0.8361], ["O", 0.2004, 0.9538, 0.5629], ["O", 0.3805, 0.7909, 0.8737], ["La", 0.7812, 0.921, 0.6889], ["Al", 0.0072, 0.7373, 0.6546], ["O", 0.1813, 0.651, 0.5342], ["Al", 0.3709, 0.5361, 0.7081], ["O", 0.9777, 0.1173, 0.5321], ["O", 0.776, 0.9754, 0.9526], ["O", 0.3222, 0.4821, 0.6606], ["O", 0.7023, 0.3477, 0.8821], ["O", 0.9711, 0.677, 0.8785], ["La", 0.5293, 0.9323, 0.8992], ["O", 0.8823, 0.5523, 0.5473], ["O", 0.7286, 0.0491, 0.7464], ["La", 0.8926, 0.876, 0.9028], ["O", 0.9947, 0.9568, 0.4618], ["O", 0.2276, 0.6466, 0.805], ["La", 0.0335, 0.5757, 0.7307], ["O", 0.8876, 0.8168, 0.6332], ["O", 0.5575, 0.0263, 0.8051], ["O", 0.3727, 0.4205, 0.7465], ["O", 0.5389, 0.4495, 0.8194], ["O", 0.4647, 0.4424, 0.461], ["O", 0.7435, 0.2418, 0.6692], ["La", 0.6638, 0.5447, 0.898], ["Al", 0.2711, 0.3045, 0.5585], ["La", 0.3416, 0.0496, 0.7998], ["O", 0.1662, 0.2006, 0.7569], ["O", 0.3746, 0.0715, 0.8745], ["O", 0.3264, 0.1677, 0.5385], ["O", 0.5127, 0.306, 0.6779], ["Al", 0.5963, 0.1834, 0.6593], ["O", 0.9469, 0.306, 0.6138], ["Al", 0.3081, 0.4433, 0.9152], ["O", 0.9223, 0.9465, 0.8231], ["La", 0.2454, 0.7741, 0.9265], ["O", 0.1397, 0.7877, 0.6294], ["O", 0.994, 0.5817, 0.6601], ["La", 0.7179, 0.8889, 0.8013], ["La", 0.2567, 0.4945, 0.4931], ["O", 0.6376, 0.1381, 0.9871], ["O", 0.2631, 0.6491, 0.7216], ["O", 0.6295, 0.068, 0.5345], ["O", 0.1339, 0.3658, 0.543], ["La", 0.3514, 0.077, 0.6033], ["O", 0.2466, 0.3199, 0.8871], ["O", 0.1301, 0.1333, 0.9844], ["La", 0.6805, 0.434, 0.6993], ["O", 0.9354, 0.1008, 0.8888], ["O", 0.7711, 0.5584, 0.8386], ["Al", 0.6724, 0.1609, 0.5745], ["O", 0.4656, 0.7867, 0.9556], ["La", 0.1108, 0.4264, 0.6316], ["Al", 0.5152, 0.8861, 0.661], ["O", 0.3724, 0.2643, 0.8123], ["O", 0.9293, 0.214, 0.8042], ["O", 0.8077, 0.4914, 0.9493], ["O", 0.6925, 0.3017, 0.5501], ["O", 0.9855, 0.3, 0.9555], ["O", 0.2759, 0.2838, 0.6117], ["La", 0.9746, 0.6921, 0.5117], ["O", 0.7357, 0.205, 0.469]]}, "structure_after_r2scan": {"lattice_angstrom": [[11.106, 0.0, 0.0], [0.0, 11.106, 0.0], [0.0, 0.0, 32.788]], "sites_fractional": [["Si", 0.0287, 0.0114, 0.4214], ["Ge", 0.2357, 0.2384, 0.4171], ["Si", 0.9826, 0.4825, 0.4241], ["Ge", 0.2633, 0.7685, 0.4345], ["Si", 0.4798, 0.981, 0.4229], ["Ge", 0.7683, 0.277, 0.4265], ["Si", 0.52, 0.5196, 0.4259], ["Ge", 0.7293, 0.7335, 0.4234], ["Si", 0.1162, 0.3786, 0.3789], ["Ge", 0.3809, 0.121, 0.3783], ["Si", 0.1326, 0.865, 0.3812], ["Ge", 0.3742, 0.6321, 0.3831], ["Si", 0.6224, 0.3796, 0.3812], ["Ge", 0.8775, 0.1235, 0.3827], ["Si", 0.6159, 0.8718, 0.3805], ["Ge", 0.878, 0.6241, 0.3813], ["Si", 0.9992, 0.2479, 0.3388], ["Ge", 0.2454, 0.9979, 0.3384], ["Si", 0.0033, 0.7494, 0.3396], ["Ge", 0.2493, 0.5035, 0.3399], ["Si", 0.5049, 0.251, 0.3391], ["Ge", 0.7452, 0.9996, 0.3403], ["Si", 0.5, 0.7463, 0.3388], ["Ge", 0.748, 0.5012, 0.3389], ["Si", 0.1223, 0.125, 0.2964], ["Ge", 0.3778, 0.375, 0.2964], ["Si", 0.1223, 0.625, 0.2964], ["Ge", 0.3778, 0.875, 0.2964], ["Si", 0.6223, 0.125, 0.2964], ["Ge", 0.8778, 0.375, 0.2964], ["Si", 0.6223, 0.625, 0.2964], ["Ge", 0.8778, 0.875, 0.2964], ["Si", 0.0027, 0.0, 0.254], ["Ge", 0.2472, 0.25, 0.254], ["Si", 0.0027, 0.5, 0.254], ["Ge", 0.2472, 0.75, 0.254], ["Si", 0.5027, 0.0, 0.254], ["Ge", 0.7472, 0.25, 0.254], ["Si", 0.5027, 0.5, 0.254], ["Ge", 0.7472, 0.75, 0.254], ["Si", 0.1223, 0.375, 0.2117], ["Ge", 0.3778, 0.125, 0.2117], ["Si", 0.1223, 0.875, 0.2117], ["Ge", 0.3778, 0.625, 0.2117], ["Si", 0.6223, 0.375, 0.2117], ["Ge", 0.8778, 0.125, 0.2117], ["Si", 0.6223, 0.875, 0.2117], ["Ge", 0.8778, 0.625, 0.2117], ["Si", 0.0027, 0.25, 0.1694], ["Ge", 0.2472, 0.0, 0.1694], ["Si", 0.0027, 0.75, 0.1694], ["Ge", 0.2472, 0.5, 0.1694], ["Si", 0.5027, 0.25, 0.1694], ["Ge", 0.7472, 0.0, 0.1694], ["Si", 0.5027, 0.75, 0.1694], ["Ge", 0.7472, 0.5, 0.1694], ["Si", 0.1223, 0.125, 0.127], ["Ge", 0.3778, 0.375, 0.127], ["Si", 0.1223, 0.625, 0.127], ["Ge", 0.3778, 0.875, 0.127], ["Si", 0.6223, 0.125, 0.127], ["Ge", 0.8778, 0.375, 0.127], ["Si", 0.6223, 0.625, 0.127], ["Ge", 0.8778, 0.875, 0.127], ["Si", 0.0004, 0.0018, 0.0851], ["Ge", 0.2494, 0.2492, 0.0855], ["Si", 0.9963, 0.5019, 0.0866], ["Ge", 0.2517, 0.7492, 0.0849], ["Si", 0.4996, 0.0008, 0.0847], ["Ge", 0.7476, 0.2523, 0.0829], ["Si", 0.5034, 0.4994, 0.0841], ["Ge", 0.7469, 0.7517, 0.0851], ["Si", 0.1117, 0.3707, 0.0475], ["Ge", 0.3838, 0.1321, 0.0414], ["Si", 0.1221, 0.8749, 0.045], ["Ge", 0.3847, 0.627, 0.0412], ["Si", 0.6195, 0.377, 0.0392], ["Ge", 0.8832, 0.1282, 0.0406], ["Si", 0.6156, 0.8702, 0.043], ["Ge", 0.8803, 0.6298, 0.0431], ["Si", 0.0256, 0.2396, 0.9984], ["Ge", 0.2326, 0.0193, 0.0049], ["Si", 0.0248, 0.7338, 0.003], ["Ge", 0.2258, 0.5091, 0.0097], ["Si", 0.5204, 0.2339, 0.9959], ["Ge", 0.7311, 0.0113, 0.0042], ["Si", 0.523, 0.7321, 0.9971], ["Ge", 0.7385, 0.5234, 0.9997], ["O", 0.8628, 0.8665, 0.5448], ["O", 0.6258, 0.6346, 0.9815], ["La", 0.1103, 0.1311, 0.5097], ["La", 0.2955, 0.7045, 0.5928], ["O", 0.6245, 0.8062, 0.651], ["O", 0.4188, 0.1222, 0.7425], ["O", 0.3564, 0.4214, 0.5479], ["O", 0.4403, 0.7185, 0.78], ["La", 0.14, 0.3139, 0.8178], ["O", 0.3767, 0.8794, 0.6266], ["O", 0.1245, 0.6289, 0.9882], ["O", 0.4432, 0.4784, 0.9016], ["Al", 0.9052, 0.5872, 0.8374], ["O", 0.6833, 0.8263, 0.8738], ["La", 0.6951, 0.6721, 0.6028], ["O", 0.1293, 0.1174, 0.4301], ["O", 0.2698, 0.2829, 0.4664], ["O", 0.2117, 0.5723, 0.8992], ["La", 0.9473, 0.2193, 0.7308], ["O", 0.2211, 0.8677, 0.7699], ["O", 0.506, 0.5866, 0.7104], ["O", 0.6635, 0.4999, 0.6366], ["O", 0.3783, 0.8881, 0.4395], ["O", 0.076, 0.3648, 0.6966], ["O", 0.9756, 0.4457, 0.8496], ["La", 0.0774, 0.8089, 0.8222], ["O", 0.9125, 0.09, 0.6694], ["La", 0.499, 0.236, 0.4998], ["O", 0.11, 0.8894, 0.8886], ["O", 0.4262, 0.8295, 0.7063], ["O", 0.7609, 0.1036, 0.6028], ["Al", 0.5716, 0.1128, 0.7602], ["O", 0.9801, 0.7892, 0.9612], ["O", 0.9519, 0.6611, 0.7935], ["O", 0.0468, 0.549, 0.4617], ["O", 0.117, 0.1082, 0.8366], ["O", 0.8857, 0.3838, 0.441], ["O", 0.2417, 0.4259, 0.9651], ["La", 0.7477, 0.362, 0.8113], ["La", 0.0168, 0.496, 0.9179], ["O", 0.6692, 0.7834, 0.7417], ["Al", 0.2864, 0.7224, 0.7671], ["O", 0.273, 0.9705, 0.9561], ["O", 0.7881, 0.7874, 0.4686], ["Al", 0.4501, 0.3515, 0.7808], ["O", 0.8458, 0.4111, 0.7453], ["La", 0.4749, 0.259, 0.8762], ["O", 0.0074, 0.7811, 0.7067], ["La", 0.7711, 0.0035, 0.4987], ["O", 0.6203, 0.1128, 0.8916], ["Al", 0.523, 0.7299, 0.7332], ["La", 0.1732, 0.1016, 0.9061], ["O", 0.6232, 0.617, 0.4376], ["La", 0.7713, 0.2002, 0.9246], ["O", 0.2279, 0.0655, 0.6687], ["Al", 0.8301, 0.1946, 0.6397], ["O", 0.4868, 0.6305, 0.5884], ["O", 0.4693, 0.2689, 0.9525], ["La", 0.211, 0.8759, 0.6921], ["La", 0.4738, 0.4263, 0.6114], ["O", 0.5131, 0.1749, 0.6122], ["O", 0.5898, 0.275, 0.7666], ["La", 0.8442, 0.3438, 0.5442], ["O", 0.5645, 0.0268, 0.6755], ["La", 0.3885, 0.6055, 0.8412], ["La", 0.2787, 0.2435, 0.702], ["La", 0.9508, 0.9771, 0.5948], ["O", 0.5502, 0.06, 0.4551], ["Al", 0.9558, 0.0914, 0.8371], ["O", 0.1357, 0.0122, 0.5657], ["O", 0.3781, 0.7838, 0.8762], ["La", 0.7613, 0.9185, 0.6906], ["Al", 0.9911, 0.7362, 0.655], ["O", 0.1693, 0.6454, 0.5389], ["Al", 0.3535, 0.5384, 0.705], ["O", 0.9122, 0.1388, 0.5304], ["O", 0.7633, 0.9754, 0.9535], ["O", 0.3096, 0.5126, 0.6534], ["O", 0.6886, 0.351, 0.8833], ["O", 0.9471, 0.6726, 0.8804], ["La", 0.5192, 0.9341, 0.9007], ["O", 0.8518, 0.5603, 0.5503], ["O", 0.7148, 0.0478, 0.7487], ["La", 0.8796, 0.874, 0.9036], ["O", 0.9834, 0.9727, 0.4655], ["O", 0.2131, 0.6422, 0.8063], ["La", 0.0154, 0.5724, 0.7308], ["O", 0.8676, 0.8089, 0.6337], ["O", 0.5401, 0.0252, 0.8057], ["O", 0.3539, 0.4197, 0.7437], ["O", 0.5189, 0.4423, 0.8185], ["O", 0.4569, 0.4546, 0.4633], ["O", 0.7151, 0.2412, 0.6726], ["La", 0.6515, 0.5467, 0.8988], ["Al", 0.2565, 0.3073, 0.561], ["La", 0.3242, 0.0483, 0.8003], ["O", 0.1429, 0.2019, 0.7576], ["O", 0.36, 0.0717, 0.8756], ["O", 0.319, 0.1761, 0.5392], ["O", 0.4891, 0.3096, 0.6788], ["Al", 0.5678, 0.1795, 0.663], ["O", 0.9112, 0.3051, 0.6134], ["Al", 0.2946, 0.4438, 0.9158], ["O", 0.905, 0.944, 0.825], ["La", 0.2387, 0.7728, 0.927], ["O", 0.1255, 0.7833, 0.631], ["O", 0.9767, 0.5804, 0.6604], ["La", 0.701, 0.8885, 0.8026], ["La", 0.2427, 0.5003, 0.495], ["O", 0.6356, 0.1415, 0.9898], ["O", 0.2445, 0.6466, 0.7223], ["O", 0.6002, 0.0707, 0.5349], ["O", 0.1158, 0.3409, 0.5391], ["La", 0.3097, 0.0676, 0.6027], ["O", 0.2308, 0.32, 0.8888], ["O", 0.1254, 0.1359, 0.9863], ["La", 0.6611, 0.433, 0.7016], ["O", 0.9253, 0.0991, 0.8903], ["O", 0.751, 0.5585, 0.8379], ["Al", 0.6317, 0.155, 0.5777], ["O", 0.4591, 0.7917, 0.9588], ["La", 0.081, 0.4202, 0.6307], ["Al", 0.4951, 0.8877, 0.6621], ["O", 0.3518, 0.2651, 0.8121], ["O", 0.9096, 0.2118, 0.806], ["O", 0.7974, 0.4931, 0.9505], ["O", 0.6387, 0.3042, 0.5566], ["O", 0.9745, 0.2993, 0.9574], ["O", 0.2513, 0.285, 0.6137], ["La", 0.9537, 0.698, 0.516], ["O", 0.7201, 0.2397, 0.4751]]}, "definitions": "The barrier for holes is the channel's valence edge less the insulator's, and that for electrons is the insulator's conduction edge less the channel's. By our own rule, the glass's valence edge passes over one filled level for every 20 anions, which in oxides usually puts it 0.2 to 0.7 eV under the highest, and with nitrogen can put it further. Its conduction edge passes over up to as many empty levels that are spread over fewer than ten atoms.", "run_times": ["r²SCAN and HSE06 on the channel's crystal in our DFT code (8 atoms): 40 s on 16 vCPUs (AMD EPYC).", "melt, quench and vibrations of the glass with PET-MAD, 6 runs (100 atoms): 1,392 to 1,941 s each on 4 vCPUs (AMD EPYC).", "r²SCAN relaxation of the glass in our DFT code, 6 runs (100 atoms): 110 to 1,092 s each on 16 vCPUs (AMD EPYC, Intel Xeon).", "levels of the glass in our DFT code, once with HSE06 and twice with dielectric-dependent PBE0, 6 runs (100 atoms): 223 to 820 s each on 16 vCPUs (AMD EPYC, Intel Xeon).", "melt and quench of the insulator on the channel with PET-MAD, 10 runs (219 atoms): 545 to 1,950 s each on 16 vCPUs (AMD EPYC, Intel Xeon).", "r²SCAN relaxation of the stack in our DFT code, 10 runs (219 atoms): 144 to 429 s each on 16 vCPUs (AMD EPYC, Intel Xeon)."]}